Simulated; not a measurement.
{"formula": "Fe2Co5Ge", "space_group": "Pbam", "property": "relaxed structure and formation energy", "method": {"name": "r²SCAN", "program": "dft", "known_error": "On magnetic metals in our tests, it missed measured formation enthalpies by 0.08 eV per atom and volumes by 2% on average. Its competing phases and elements may have used any of our builds. Put on one zero, their energies agreed within 0.13 meV per atom in nine of ten, but about one magnetic run in fifty ended in another state."}, "notes": ["A learned potential took the relaxation's first steps, and DFT finished it. No distortion of lower symmetry was looked for, except any that an order of spins or orbitals brings, so the crystal may be unstable against one.", "The hull is built from a list of measured and predicted phases of these elements, in the same method. Most of those were relaxed by a learned potential and then loosely by DFT, which in a few left the potential's cell as it was.", "In our tests the cohesive energies of 22 transition metals missed by 0.4 eV per atom on average, and a compound carries its elements' errors in proportion.", "The states at the Fermi level are averaged over about 0.1 eV.", "A label such as Co1 counts that element's sites, in the structure's order.", "The formation energy is relative to ferromagnetic bcc Fe, ferromagnetic fcc Co (lower in r²SCAN than its usual form) and diamond Ge.", "Our list of phases has no other structure of this formula, so none was compared.", "r²SCAN puts the magnetic metals Cr, Fe and Co too low in energy beside many of their compounds, so one that has been made can seem unstable, most of all where that element is among its competing phases. In our tests, the formation energies of CoSb, Co₂P, Zr₂Co, HfCo₂, FeGe, FeSi and Cr₃Si lay about 0.1 to 0.2 eV per atom above measured ones, but those of Pt's alloys with Cr or Fe (CrPt₃, FePt, FePt₃ and Fe₃Pt) lay about as far below.", "r²SCAN can give a metal moments that are too large, or that the real one lacks, and can choose the wrong order."], "values": {"formation_energy_eV_per_atom": -0.061, "energy_above_hull_meV_per_atom": 97, "cohesive_energy_eV_per_atom": 4.67, "band_gap_eV": 0.0, "states_at_fermi_level_per_eV_per_atom": 0.57, "unenhanced_sommerfeld_coefficient_mJ_per_K2_per_mol_of_atoms": 1.34, "density_g_per_cm3": 8.74, "volume_Å3_per_atom": 11.38, "magnetic_order": "ferromagnetic", "kind_of_order_is_decided_in_this_method": true, "net_moment_μB_per_formula_unit": 13.77, "dimensions_of_bonding": 3, "is_polar": false, "nearest_neighbours_Å": {"Fe–Co": 2.39, "Co–Ge": 2.42, "Co–Co": 2.43}, "neighbours": {"Fe": "10 Co at 2.39 to 2.71 Å and 2 Ge at 2.82 Å", "Co1": "2 Ge at 2.43 Å, 4 Fe at 2.45 Å and 6 Co (2 at 2.48 and 4 at 2.75 Å)", "Co2": "4 Fe at 2.39 to 2.48 Å, 2 Ge at 2.42 Å and 7 Co at 2.50 to 2.85 Å", "Co3": "7 Co at 2.43 to 2.77 Å, 4 Fe (2 at 2.47 and 2 at 2.71 Å) and 1 Ge at 2.47 Å", "Ge": "8 Co (4 at 2.42, 2 at 2.43 and 2 at 2.47 Å) and 4 Fe at 2.82 Å"}, "shortest_distances_of_other_pairs_Å": {"Fe–Fe": 2.95, "Ge–Ge": 3.92}, "lowest_mixture_of_other_formulas": [{"formula": "Co2FeGe", "space_group": "Fm-3m", "share_of_atoms": 0.5, "formation_energy_eV_per_atom": -0.205, "structure_is_from": "the Materials Project"}, {"formula": "Fe3Co4", "space_group": "I4/mmm", "share_of_atoms": 0.292, "formation_energy_eV_per_atom": -0.189, "structure_is_from": "Alexandria"}, {"formula": "Co", "share_of_atoms": 0.208}], "energy_above_that_mixture_meV_per_atom": 97}, "structure": {"cell": {"a": 4.864, "b": 9.558, "c": 3.916}, "sites": [["Fe", "4g", 0.1686, 0.128, 0], ["Co", "2b", 0, 0, 0.5], ["Co", "4g", 0.1781, 0.3814, 0], ["Co", "4h", 0.1338, 0.7494, 0.5], ["Ge", "2d", 0, 0.5, 0.5]], "relaxed_in": "r²SCAN", "before_relaxation": {"source": "a calculated one from the Alexandria database", "space_group": "Pbam", "cell": {"a": 4.938, "b": 9.75, "c": 3.771}, "sites": [["Fe", "4g", 0.1852, 0.1361, 0], ["Co", "2b", 0, 0, 0.5], ["Co", "4g", 0.1964, 0.3846, 0], ["Co", "4h", 0.0754, 0.7511, 0.5], ["Ge", "2d", 0, 0.5, 0.5]]}}, "run_times": {"relaxation_and_ground_state": ["The learned potential PET-OMat, first guess at the structure, which DFT may not use (16 atoms): 7 s on 4 vCPUs (Intel Xeon).", "r²SCAN single point, 5 runs: from 12 s (16 atoms, 48 k-points, spin-polarised) to 2.5 min (32 atoms, 120 k-points, spin-polarised, light settings) on 4 vCPUs, summing to 5.6 min.", "r²SCAN single point, 14 runs (spin-polarised): from 16 s (16 atoms, 252 k-points, light settings) to 84 s (32 atoms, 120 k-points, light settings) on 16 vCPUs, summing to 9.6 min.", "r²SCAN single point (32 atoms, 120 k-points, spin-polarised, light settings): 4 s on one H100 GPU.", "r²SCAN relaxation (16 atoms, 210 k-points, spin-polarised, 8 steps): 56 s on 4 vCPUs (AMD EPYC 9R45).", "r²SCAN relaxation, 3 runs (spin-polarised): from 91 s (16 atoms, 480 k-points, 5 steps) to 2.3 min (32 atoms, 108 k-points, 9 steps) on 16 vCPUs (AMD EPYC), summing to 5.6 min.", "r²SCAN single point, with its SCF unconverged, 11 runs (spin-polarised, light settings): from 6.5 min (16 atoms, 252 k-points) to 95 min (32 atoms, 120 k-points) on 4 vCPUs, summing to 6.4 h.", "r²SCAN single point, with its SCF unconverged, 3 runs (32 atoms, 120 k-points, spin-polarised, light settings): 3.3 to 9.0 min each on 16 vCPUs (AMD EPYC), summing to 21 min.", "r²SCAN single point, 9 runs (spin-polarised, light settings): from 46 s to 8.1 min (both of those: 16 atoms, 252 k-points) on 16 vCPUs, summing to 35 min.", "r²SCAN single point, 8 runs (spin-polarised, light settings): from 2.2 min to 4.4 min (both of those: 32 atoms, 120 k-points) on one H100 GPU, summing to 22 min.", "r²SCAN single point, 6 runs (spin-polarised, light settings): from 3.2 min (16 atoms, 252 k-points) to 9.4 min (32 atoms, 120 k-points) on 32 vCPUs, summing to 32 min.", "r²SCAN single point with band energies (16 atoms, 480 k-points, bands at 225 k-points, spin-polarised): 35 s on 16 vCPUs (AMD EPYC).", "Together these used 63 vCPU-hours and 22 min of an H100."]}}